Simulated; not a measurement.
{"formula": "LaRhBi2", "space_group": "P4/nmm", "property": "Bader charges", "method": {"name": "r²SCAN+rVV10, with Bader's analysis of the density", "program": "our DFT code", "known_error": "In our tests on over 100 crystals, our DFT code's and VASP's mean charges of an element differed by 0.01 e in the median, and by about 0.3 e at most, in perchlorates, where our DFT code's match a calculation with all the electrons."}, "notes": ["Sites are numbered by element in the order of the structure's list, and are given only where an element's atoms differ by 0.05 e or more.", "A Bader charge is not an oxidation state: in a salt it's usually smaller, and in an alloy it also counts how the atoms share the space.", "Our own script averages the atoms' charges, and gives any maximum of the density on a bond between two like atoms of a non-metal or metalloid to those atoms.", "Electrons between the atoms, as in an electride, count as an atom's unless the density has a maximum there.", "The values leave out spin–orbit coupling.", "The remaining notes are on the crystal's structure and ground state.", "The magnetic orders were compared without spin–orbit coupling, which is strong on Rh, and can change which is lowest."], "caution": "The crystal's structure or ground state is in some doubt; see the notes after the results.", "structure": {"origin_choice": 2, "cell": {"a": 4.6, "c": 10.019}, "sites": [["La", "2c", 0.25, 0.25, 0.2356], ["Rh", "2a", 0.75, 0.25, 0], ["Bi", "2b", 0.75, 0.25, 0.5], ["Bi", "2c", 0.25, 0.25, 0.8499]], "relaxed_in": "r²SCAN+rVV10", "starting_structure": "a calculated one from the Alexandria database"}, "values": {"mean_charges_e": {"La": 1.48, "Rh": -0.71, "Bi": -0.39}, "charges_of_unlike_sites_e": {"Bi1": -0.56, "Bi2": -0.22}, "mean_basin_volumes_Å3": {"La": 22.7, "Rh": 20.4, "Bi": 31.4}}, "ground_state": {"method": "r²SCAN+rVV10", "program": "our DFT code", "energy_above_hull_meV_per_atom": 21, "magnetic_order": "ferromagnetic", "kind_of_order_is_decided_in_this_method": false}, "notes_on_the_results": {"notes": ["The remaining notes are on the crystal's structure and ground state.", "The magnetic order is undecided, since the lowest states are too close to rank with confidence. DFT often gives a metal weak moments that the real one lacks, so this one's may not be real."]}, "run_times": {"this_property": ["Our DFT code, r²SCAN+rVV10 single point with Bader charges (8 atoms, 512 k-points, spin-polarised): 41 s on 16 vCPUs (AMD EPYC)."]}}